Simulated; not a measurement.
{"formula": "InAl3As4", "space_group": "P-43m", "property": "a dopant's or impurity's charge states, levels and formation energy", "of": {"defect": "C on Al's site"}, "series": ["Guests on Al's site in InAl3As4 (P-43m)", "C on Al's site in different crystals"], "results": {"r²SCAN": {"method": {"name": "r²SCAN supercell at one k-point, searched from several starting structures in PBEsol, corrected for its size, and set against HSE06's band edges, with the energies of the states that are stable or nearly so from a larger supercell of 96 atoms", "program": "VASP 6.6.1 for the supercells and the alignment of the band edges, and our DFT code for the host's permittivities, gap in HSE06 and competing phases, with our own scripts for the search, the relaxations and the size correction", "known_error": "As it's run here, 16 levels of single donors were 0.12 eV from measured ones on average, or 39% of their mean depth. It gave no value for 4 more, which may be the harder ones. The tests of the method as it's run here weren't blind: the calculation, and our rules for which values count, were refined after results on those cases had been seen, though nothing was fitted to them. With earlier builds and no larger supercell, a blind test missed our pass mark on 20 donors, whose depths were 0.15 eV from measured ones on average (75% of the mean depth). Formation energies were checked only for 8 interstitial 3d metals in Si, and were 0.43 eV (16%) from measured ones on average, and mostly too low.", "formation_energies": "They are VASP's, all raised by 0.01 eV, which is our DFT code's difference from it on single points at a charge of +1, each with its own elements. That is because VASP's PAW files here are lighter."}, "values": {"host_band_gap_in_HSE06_eV": 2.15, "stable_charges": [1, 0, -1, -2], "transition_levels": [{"charges": "+1/0", "above_valence_band_eV": 1.24, "below_conduction_band_eV": 0.91}, {"charges": "0/-1", "above_valence_band_eV": 1.58, "below_conduction_band_eV": 0.57}, {"charges": "-1/-2", "above_valence_band_eV": 2.03, "below_conduction_band_eV": 0.12}], "formation_energy_with_fermi_level_at_valence_band_top_eV": {"+1": 3.36, "0": 4.61, "-1": 6.19, "-2": 8.22, "-3": 10.52}, "formation_energy_with_fermi_level_in_mid_gap_eV": 4.44, "growth_for_these_energies": {"favours_the_defect": "most", "chemical_potentials_from_elements_at_0_K_eV": {"C": 0.0, "Al": -1.25}, "in_equilibrium_with": ["the phases into which the crystal would decompose, in its place", "elemental As", "elemental C", "solid AlAs from the Materials Project"]}, "unpaired_electrons": {"+1": 0, "0": 1, "-1": 0, "-2": 1}}, "bader_charges": {"method": "Bader's partition of r²SCAN's density in our DFT code, on VASP's structures and spins, in units of e. They are usually much smaller than formal charges.", "by_the_cell's_charge": {"+1": {"guest": -0.8, "atom_that_it_replaces": 2.09, "nearest_neighbours": [{"element": "As", "count": 4, "mean_charge": -0.87, "in_the_perfect_crystal": -1.78}]}, "0": {"guest": -0.67, "atom_that_it_replaces": 2.09, "nearest_neighbours": [{"element": "As", "count": 4, "mean_charge": -1.02, "in_the_perfect_crystal": -1.78}]}, "−1": {"guest": -0.55, "atom_that_it_replaces": 2.09, "nearest_neighbours": [{"element": "As", "count": 4, "mean_charge": -1.17, "in_the_perfect_crystal": -1.78}]}, "−2": {"guest": -1.15, "atom_that_it_replaces": 2.09, "nearest_neighbours": [{"element": "Al", "count": 1, "mean_charge": 2.11, "in_the_perfect_crystal": 2.09}, {"element": "As", "count": 2, "mean_charge": -0.93, "in_the_perfect_crystal": -1.78}]}}}, "second_code": {"method": "Our DFT code repeated the stable states in r²SCAN as single points on VASP's structures and spins, with its own PAW files and its own energies of the elements. It then searched each for a lower electronic state, with the spin free and the atoms held. The structures, the band edges, any change in a larger supercell and any hydrogen-like estimate are taken from the first calculation, so those aren't checked.", "levels_above_valence_band": {"(+1/0)": {"VASP_eV": 1.24, "dft_eV": 1.25, "difference_as_percent_of_the_gap": 0.5}, "(0/−1)": {"VASP_eV": 1.58, "dft_eV": 1.59, "difference_as_percent_of_the_gap": 0.4}, "(−1/−2)": {"VASP_eV": 2.03, "dft_eV": 2.03, "difference_as_percent_of_the_gap": 0.0}}, "formation_energy_from_the_elements_in_mid_gap": {"VASP_eV": 5.67, "dft_eV": 5.69, "difference_as_percent": 0.2}, "search_by_charge": {"+1": "It found no state more than 0.05 eV lower.", "0": "It found no state more than 0.05 eV lower.", "−1": "It found no state more than 0.05 eV lower.", "−2": "It found no state more than 0.05 eV lower."}}, "g0w0": {"method": "Our DFT code ran G₀W₀ from r²SCAN, without spin–orbit coupling, on the host's own cell, with a k-mesh of 3×3×3, and on the defect's closed shells, with the supercell's 48 sites and one k-point. A closed shell's quasiparticle gives the level with the atoms held, and our own code corrects that for the cell's size, taking its charge as a point. VASP's energy of the relaxation that follows is added where an electron leaves, and subtracted where one arrives. A level that takes several electrons at once is the mean of its steps. These levels weren't converged in the cell's size or checked against measurements, and a d or f level can depend strongly on the functional from which G₀W₀ starts.", "host's_gap_eV": 2.34, "levels": {"(+1/0)": {"r²SCAN's_level_as_percent_of_HSE06's_gap": 58, "G₀W₀'s_level_above_its_valence_band_eV": 1.45, "as_percent_of_its_gap": 62, "steps": [{"from_charge": 1, "to_charge": 0, "G₀W₀'s_level_with_the_atoms_held_eV": 1.72, "r²SCAN's_relaxation_energy_eV": 0.2, "change_in_a_larger_supercell_eV": -0.07}]}, "(0/−1)": {"r²SCAN's_level_as_percent_of_HSE06's_gap": 74, "G₀W₀'s_level_above_its_valence_band_eV": 1.75, "as_percent_of_its_gap": 75, "steps": [{"from_charge": -1, "to_charge": 0, "G₀W₀'s_level_with_the_atoms_held_eV": 1.67, "r²SCAN's_relaxation_energy_eV": 0.13, "change_in_a_larger_supercell_eV": -0.05}]}, "(−1/−2)": {"r²SCAN's_level_as_percent_of_HSE06's_gap": 94, "G₀W₀'s_level_above_its_valence_band_eV": 2.25, "as_percent_of_its_gap": 96, "steps": [{"from_charge": -1, "to_charge": -2, "G₀W₀'s_level_with_the_atoms_held_eV": 2.92, "r²SCAN's_relaxation_energy_eV": 0.6, "change_in_a_larger_supercell_eV": -0.07}]}}}}, "HSE06": {"method": {"name": "HSE06 supercell at one k-point, with the atoms relaxed from where r²SCAN left them after a search in PBEsol, and corrected for its size, with r²SCAN's changes of energy in a larger supercell of 96 atoms", "program": "Our DFT code, after the semilocal runs in VASP 6.6.1, with our own scripts for the search, the relaxations and the size correction", "known_error": "As it's run here, 19 levels of single donors were 0.10 eV from measured ones on average, or 32% of their mean depth. It gave no value for 1 more, which may be the harder ones. The tests of the method as it's run here weren't blind: the calculation, and our rules for which values count, were refined after results on those cases had been seen, though nothing was fitted to them. With an earlier build of VASP, no larger supercell and the atoms held, a blind test missed our pass mark on 20 donors, whose depths were 0.13 eV from measured ones on average (59% of the mean depth)."}, "values": {"host_band_gap_eV": 2.15, "stable_charges": [1, 0, -1, -2], "transition_levels": [{"charges": "+1/0", "above_valence_band_eV": 1.38, "below_conduction_band_eV": 0.77}, {"charges": "0/-1", "above_valence_band_eV": 1.68, "below_conduction_band_eV": 0.47}, {"charges": "-1/-2", "above_valence_band_eV": 2.0, "below_conduction_band_eV": 0.16}], "capture_of_a_carrier": {"charge_before": 0, "captures": "hole", "zero_phonon_line_eV": 1.38, "relaxation_energy_eV": 0.19, "mean_phonon_energy_meV": 31, "huang_rhys_factor": 6.2, "classical_barrier_to_nonradiative_capture_eV": 1.82, "emission_peak_if_radiative_eV": 1.18, "emission_width_at_300_K_eV": 0.25}}}, "DD-RSH-CAM": {"method": {"name": "DD-RSH-CAM supercell at one k-point, with the atoms relaxed from where r²SCAN left them after a search in PBEsol, and corrected for its size, with r²SCAN's changes of energy in a larger supercell of 96 atoms", "program": "Our DFT code, after the semilocal runs in VASP 6.6.1, with our own scripts for the search, the relaxations and the size correction", "known_error": "As it's run here, 20 levels of single donors were 0.15 eV from measured ones on average, or 50% of their mean depth, and mostly too deep. The tests of the method as it's run here weren't blind: the calculation, and our rules for which values count, were refined after results on those cases had been seen, though nothing was fitted to them. With an earlier build of VASP, no larger supercell and the atoms held, a blind test missed our pass mark on 17 donors, whose depths were 0.19 eV from measured ones on average (79% of the mean depth)."}, "values": {"host_band_gap_eV": 2.26, "stable_charges": [1, 0, -1, -2], "transition_levels": [{"charges": "+1/0", "above_valence_band_eV": 1.36, "below_conduction_band_eV": 0.9}, {"charges": "0/-1", "above_valence_band_eV": 1.68, "below_conduction_band_eV": 0.58}, {"charges": "-1/-2", "above_valence_band_eV": 2.17, "below_conduction_band_eV": 0.09}], "capture_of_a_carrier": {"charge_before": 0, "captures": "hole", "zero_phonon_line_eV": 1.36, "relaxation_energy_eV": 0.2, "mean_phonon_energy_meV": 31, "huang_rhys_factor": 6.4, "classical_barrier_to_nonradiative_capture_eV": 1.7, "emission_peak_if_radiative_eV": 1.16, "emission_width_at_300_K_eV": 0.25}}}}, "formation_energy_from_the_elements_in_mid_gap": {"about": "The guest comes from its element at 0 K, and any atom that it replaces returns to its own, so no compound limits their chemical potentials. The Fermi level is in the middle of HSE06's gap, and each method has its own lowest charge there. The elements have r²SCAN's structures and magnetic orders in each method, but for weak moments and moves worth under 0.05 eV, and any change that r²SCAN found in a larger supercell is added in each. Unless it's noted otherwise, the r²SCAN and rev-vdW-DF2 values are VASP's, shifted by our DFT code's difference from it on single points in r²SCAN. The HSE06 value comes from the same code and supercells as its levels, with no dispersion forces. The rev-vdW-DF2 value comes from single points in VASP on r²SCAN's structures and spins, at each charge within 0.5 eV of the lowest in r²SCAN. HSE06's and rev-vdW-DF2's formation energies haven't been checked against measurements.", "r²SCAN": {"program": "VASP, shifted towards our DFT code", "charge": 1, "energy_eV": 5.69}, "HSE06": {"program": "our DFT code", "charge": 1, "energy_eV": 5.7, "by_charge_with_fermi_level_at_valence_band_top_eV": {"+1": 4.62, "0": 6.0, "−1": 7.67, "−2": 9.67}}, "rev-vdW-DF2": {"program": "VASP, shifted towards our DFT code", "charge": 1, "energy_eV": 5.01}, "agreement": {"on_the_sign": "they agree", "spread_eV": 0.69, "spread_as_percent_of_the_mean_size": 13}}, "explaining_quantities": {"about": "These are for the first supercell, and the charges that came out stable, except those whose energy is only an estimate. Each functional relaxes from the last one's structure, and stops once it's predicted to gain under 8 meV more (16 in r²SCAN, after its first step), so distances may be a few hundredths of an Å off its own minimum, or still the last one's. One k-point can split bonds that should be equal, by as much as 6% for a soft centre in a narrow gap, and so a splitting of that size doesn't show a real distortion. A guest's move off its site may be false too. Orbitals are Kohn–Sham ones at the supercell's one k-point, which misses the band edges, and count from that functional's own valence-band top with no correction for the cell's charge, so they aren't transition levels. The nearest atoms needn't all be bonded.", "host_band_edges_on_r²SCAN's_structure_with_the_mean_potentials_aligned": {"r²SCAN": {"valence_band_top_eV": 0.0, "conduction_band_bottom_eV": 1.87}, "HSE06": {"valence_band_top_eV": -0.21, "conduction_band_bottom_eV": 1.94}}, "host_static_permittivity_in_r²SCAN_principal_values": [11.2, 11.2, 11.2], "r²SCAN": {"moments_and_shares": "within VASP's atomic spheres", "nearest_atoms_of_the_replaced_atom_Å": {"As": [2.47, 2.47, 2.47, 2.47]}, "by_charge": {"+1": {"nearest_atoms_Å": {"As": [2.1, 2.11, 2.11, 2.11]}, "guest_off_its_site_Å": 0.03, "largest_move_of_a_host_atom_Å": 0.38, "the_cell's_moment_μB": 0, "highest_filled_orbital": {"eV": -0.4, "percent_on_the_guest": 0}, "lowest_empty_orbital": {"eV": 1.36, "percent_on_the_guest": 23}}, "0": {"nearest_atoms_Å": {"As": [2.15, 2.16, 2.17, 2.17]}, "guest_off_its_site_Å": 0.01, "largest_move_of_a_host_atom_Å": 0.32, "the_cell's_moment_μB": 1, "moment_on_the_guest_μB": 0.14, "highest_filled_orbital": {"eV": 1.15, "percent_on_the_guest": 23}, "lowest_empty_orbital": {"eV": 1.47, "percent_on_the_guest": 23}}, "-1": {"nearest_atoms_Å": {"As": [2.21, 2.22, 2.23, 2.24]}, "guest_off_its_site_Å": 0.01, "largest_move_of_a_host_atom_Å": 0.26, "the_cell's_moment_μB": 0, "highest_filled_orbital": {"eV": 1.25, "percent_on_the_guest": 22}, "lowest_empty_orbital": {"eV": 2.17, "percent_on_the_guest": 13}}, "-2": {"nearest_atoms_Å": {"As": [1.97, 1.98, 3.02], "Al": [2.06]}, "guest_off_its_site_Å": 1.63, "largest_move_of_a_host_atom_Å": 0.64, "the_cell's_moment_μB": 1, "moment_on_the_guest_μB": 0.35, "highest_filled_orbital": {"eV": 0.85, "percent_on_the_guest": 30}, "lowest_empty_orbital": {"eV": 1.89, "percent_on_the_guest": 28}}}}, "HSE06": {"moments_and_shares": "Hirshfeld's and Voronoi's, in our DFT code", "nearest_atoms_of_the_replaced_atom_Å": {"As": [2.47, 2.47, 2.47, 2.47]}, "by_charge": {"+1": {"nearest_atoms_Å": {"As": [2.1, 2.11, 2.11, 2.11]}, "guest_off_its_site_Å": 0.02, "largest_move_of_a_host_atom_Å": 0.38, "the_cell's_moment_μB": 0, "highest_filled_orbital": {"eV": -0.44, "percent_on_the_guest": 0}, "lowest_empty_orbital": {"eV": 1.83, "percent_on_the_guest": 12}}, "0": {"nearest_atoms_Å": {"As": [2.15, 2.16, 2.16, 2.17]}, "guest_off_its_site_Å": 0.01, "largest_move_of_a_host_atom_Å": 0.32, "the_cell's_moment_μB": 1, "moment_on_the_guest_μB": 0.12, "highest_filled_orbital": {"eV": 1.29, "percent_on_the_guest": 13}, "lowest_empty_orbital": {"eV": 1.89, "percent_on_the_guest": 12}}, "-1": {"nearest_atoms_Å": {"As": [2.21, 2.23, 2.23, 2.24]}, "guest_off_its_site_Å": 0.01, "largest_move_of_a_host_atom_Å": 0.26, "the_cell's_moment_μB": 0, "highest_filled_orbital": {"eV": 1.33, "percent_on_the_guest": 13}, "lowest_empty_orbital": {"eV": 2.48, "percent_on_the_guest": 6}}, "-2": {"nearest_atoms_Å": {"As": [1.96, 1.98, 3.06], "Al": [2.06]}, "guest_off_its_site_Å": 1.63, "largest_move_of_a_host_atom_Å": 0.64, "the_cell's_moment_μB": 1, "moment_on_the_guest_μB": 0.51, "highest_filled_orbital": {"eV": 0.75, "percent_on_the_guest": 25}, "lowest_empty_orbital": {"eV": 2.17, "percent_on_the_guest": 30}}}}, "DD-RSH-CAM": {"moments_and_shares": "Hirshfeld's and Voronoi's, in our DFT code", "nearest_atoms_of_the_replaced_atom_Å": {"As": [2.47, 2.47, 2.47, 2.47]}, "by_charge": {"+1": {"nearest_atoms_Å": {"As": [2.1, 2.1, 2.1, 2.11]}, "guest_off_its_site_Å": 0.02, "largest_move_of_a_host_atom_Å": 0.38, "the_cell's_moment_μB": 0, "highest_filled_orbital": {"eV": -0.44, "percent_on_the_guest": 0}, "lowest_empty_orbital": {"eV": 1.87, "percent_on_the_guest": 12}}, "0": {"nearest_atoms_Å": {"As": [2.15, 2.16, 2.16, 2.16]}, "guest_off_its_site_Å": 0.01, "largest_move_of_a_host_atom_Å": 0.32, "the_cell's_moment_μB": 1, "moment_on_the_guest_μB": 0.13, "highest_filled_orbital": {"eV": 1.19, "percent_on_the_guest": 12}, "lowest_empty_orbital": {"eV": 1.94, "percent_on_the_guest": 12}}, "-1": {"no_atom_moved_in_this_functional": true, "nearest_atoms_Å": {"As": [2.21, 2.22, 2.23, 2.24]}, "guest_off_its_site_Å": 0.01, "largest_move_of_a_host_atom_Å": 0.26, "the_cell's_moment_μB": 0, "highest_filled_orbital": {"eV": 1.25, "percent_on_the_guest": 12}, "lowest_empty_orbital": {"eV": 2.58, "percent_on_the_guest": 6}}, "-2": {"nearest_atoms_Å": {"As": [1.96, 1.98, 3.05], "Al": [2.06]}, "guest_off_its_site_Å": 1.63, "largest_move_of_a_host_atom_Å": 0.64, "the_cell's_moment_μB": 1, "moment_on_the_guest_μB": 0.52, "highest_filled_orbital": {"eV": 0.72, "percent_on_the_guest": 22}, "lowest_empty_orbital": {"eV": 2.34, "percent_on_the_guest": 28}}}}}, "structure": {"host": {"relaxed_in": "r²SCAN", "relaxed_by": "our DFT code", "cell": {"a": 5.781}, "sites": [["In", "1a", 0, 0, 0], ["Al", "3c", 0, 0.5, 0.5], ["As", "4e", 0.2605, 0.2605, 0.2605]], "starting_structure": "an ordered model of a disordered alloy, made by putting other elements into a structure from the Materials Project or the Crystallography Open Database and relaxing it with the learned potential PET-OMat"}, "defect_in_r²SCAN": {"supercell_vectors_Å": [[-5.781, -5.781, 5.781], [-5.781, 5.781, 5.781], [-5.781, 0.0, -11.561]], "the_16_nearest_atoms_from_the_guest_by_charge_Å": {"+1": [["As", -1.26, -1.18, 1.19], ["As", -1.27, 1.19, -1.19], ["As", 1.27, 1.19, 1.19], ["As", 1.28, -1.19, -1.2], ["Al", -2.8, -2.83, -0.06], ["Al", -2.82, 2.82, 0.06], ["Al", 2.81, -2.83, 0.06], ["Al", 2.82, 2.83, -0.06], ["Al", -2.82, -0.06, -2.83], ["Al", 2.82, -0.06, 2.83], ["Al", -2.81, 0.06, 2.86], ["In", 0.05, 2.82, -2.85], ["In", -0.04, 2.82, 2.85], ["In", 0.04, -2.85, 2.83], ["Al", 2.82, 0.06, -2.86], ["In", -0.02, -2.85, -2.84]], "0": [["As", -1.31, -1.21, 1.21], ["As", -1.31, 1.22, -1.21], ["As", 1.32, -1.21, -1.22], ["As", 1.33, 1.22, 1.21], ["Al", -2.81, -2.82, -0.03], ["Al", -2.82, 2.83, 0.03], ["Al", -2.82, -0.01, -2.83], ["Al", 2.83, -2.82, 0.01], ["In", 0.0, 2.82, 2.83], ["In", 0.02, -2.83, 2.82], ["In", 0.03, 2.81, -2.84], ["Al", 2.84, -0.01, 2.82], ["Al", 2.83, 2.83, -0.03], ["Al", -2.82, 0.03, 2.85], ["In", 0.01, -2.83, -2.84], ["Al", 2.84, 0.03, -2.85]], "-1": [["As", -1.36, -1.23, 1.23], ["As", 1.38, -1.23, -1.23], ["As", -1.38, 1.24, -1.23], ["As", 1.4, 1.24, 1.23], ["In", 0.03, 2.81, 2.81], ["In", 0.0, 2.8, -2.81], ["In", 0.0, -2.82, 2.81], ["In", 0.03, -2.82, -2.82], ["Al", -2.83, -2.83, 0.02], ["Al", -2.84, 0.02, -2.82], ["Al", -2.83, 2.83, 0.0], ["Al", -2.83, -0.01, 2.84], ["Al", 2.85, -2.83, -0.03], ["Al", 2.86, 0.03, 2.83], ["Al", 2.86, 2.83, 0.0], ["Al", 2.86, -0.01, -2.84]], "-2": [["As", -0.06, -1.92, 0.4], ["As", -0.24, 0.81, -1.79], ["Al", -1.17, -0.16, 1.69], ["As", 2.85, 0.85, 0.48], ["Al", -1.62, 2.52, -0.69], ["As", -3.04, 1.03, 0.66], ["In", 1.52, 2.38, 2.06], ["As", -0.05, 0.96, 3.61], ["Al", -1.58, -3.44, -0.76], ["Al", -1.53, -0.47, -3.52], ["As", 2.86, -1.7, -1.98], ["As", -0.09, 3.93, 0.66], ["As", -2.96, -1.86, -2.07], ["In", 1.47, -3.28, 2.08], ["In", 1.45, 2.33, -3.32], ["Al", -4.45, -0.48, -0.65]]}}}, "notes": {"on all the methods": ["Charges from +1 to −3 were calculated, in a supercell of 48 atoms whose images lie 10.0 Å apart. There, at one mean-value k-point, away from Γ, VASP relaxed 47 defect structures with PBEsol, and then, with r²SCAN, the best at each charge that the defect held. A relaxation stops, often at its first step in the second functional, once it is predicted to gain under 4 meV more in the first or 8 meV in the second (16 after its first step), and that gain is counted. One that runs out of steps may have up to 50 meV left. The size correction (after Kumagai and Oba) uses a static permittivity of 11.2. Of the structures in PBEsol, 24 began from random distortions, at charges of +1, 0, −1 and −2. Where PBEsol left other forms near the best there, the lowest few were relaxed in r²SCAN too. Last, three in PBEsol began from the best structure of a nearby charge. That stage, with its finds carried to nearby charges, lowered the first supercell's own state by 0.26 eV at −2 and 0.43 eV at −3. Since the first supercell's size can decide between close structures, one more of them, at a charge of −1, was relaxed in r²SCAN in a larger one too. No clearly lower state came of that.", "That near the conduction-band bottom, and at so high a charge, (−1/−2) may not lie in the gap at all, given the error of the correction for the cell's size.", "Only the nearest neighbours are listed, so longer bonds may be left out.", "Every value leaves out spin–orbit coupling, which in r²SCAN narrows the host's gap by 0.10 eV (5%).", "The host was relaxed with its symmetry kept. On a coarser k-mesh that both codes took, VASP's gap with the supercell's PAW files differs from our DFT code's in HSE06 by +0.001 eV (+0.0%), and in DD-RSH-CAM by +0.015 eV (+0.7%).", "DD-RSH-CAM's share of exact exchange comes from the electronic permittivity in r²SCAN, and wasn't made self-consistent. Fitted to the screening in the random-phase approximation on r²SCAN's bands, its inverse range is 1.19 Å⁻¹.", "The search can still miss a lower structure. In 91 settled defects of a random sample, twelve further random starting structures at each charge that they held lowered the least energy at some Fermi level by over 0.1 eV in 11, in r²SCAN's first supercell. The median of those falls was 0.4 eV (17% of the gap), and the largest 1.9 eV. Counting unstable charges too, 27 of 424 states fell by over 0.1 eV. This record's values include no such further random structures.", "At a charge of −2 and −3, the stage with random starts replaced the search's earlier state, for a gain of under 0.5 eV. That earlier state didn't go on to any larger supercell or hybrid, where it could be the lower. ", "To scale any error here, 0.1 eV is 4.6% of this crystal's gap in HSE06. The tests and other runs of ours that the methods' notes cite mostly used earlier builds of the programs."], "on r²SCAN": ["Aligned by the mean electrostatic potential, HSE06's valence-band top lies 0.21 eV below r²SCAN's, and its conduction-band bottom 0.07 eV above r²SCAN's, whose gap is 1.87 eV with the supercell's settings. Unless it is said below, a deep level stays put while those edges move, so its depth changes by that edge's shift.", "With r²SCAN, VASP also relaxed the states that are stable or nearly so in a larger supercell, of 96 atoms whose images lie 14.2 Å apart, and corrected them likewise. That changed their energies by +0.06 eV at +1, −0.01 eV at 0, −0.06 eV at −1, −0.13 eV at −2 and −0.14 eV at −3. The results include those changes, while the structures and the relaxation that follows a capture are the first cell's. Any other charge takes the change of the nearest one that was repeated. Counting from the valence-band top, the first cell alone gave (+1/0) at 1.32 eV; (0/−1) at 1.64 eV; (−1/−2) at 2.10 eV.", "At a charge of +1, it has 4 As at 2.11 Å, where Al had 4 As at 2.47 Å. At a charge of 0, with one unpaired electron and 30% of the atoms' spin on one C, it has 4 As at 2.16 Å, where Al had 4 As at 2.47 Å. At a charge of −1, it has 4 As at 2.21 to 2.24 Å, where Al had 4 As at 2.47 Å. At a charge of −2, with one unpaired electron and 63% of the atoms' spin on one C, it has 2 As at 1.97 Å and 1 Al at 2.06 Å, where Al had 4 As at 2.47 Å (of which 2 As are now 3.02 to 3.87 Å away), and lies 1.6 Å off the site.", "These energies put the crystal 11 meV per atom above its competing phases of other formulas, which is within the functional's error, so it is taken as level with them, which narrows the chemical potentials' range or fixes them.", "Of that relaxation, 0.04 eV is the correction for the cell's size, mostly for the ions' polarisation beyond it. The motion and its forces are only those within the cell. By the forces that set off that motion, the phonons' mean energy is 31 meV, and so the Huang–Rhys factor is 4.9. That makes the band 0.16 eV wide at half its height in the cold, and 0.22 eV at 300 K. The two states' parabolas cross 1.9 eV up, which is the classical barrier to capture without light. Any error in HSE06's gap passes into these energies. Stiff modes rule the phonons' mean energy, so the Huang–Rhys factor is a lower bound. In our tests of an earlier version of this method in GaN, emission peaks were 0.15 to 0.9 eV too low, or 4 to 26% of its gap.", "The size correction reaches 1.7 eV in the first supercell, so the energy at a charge of −3 is less sure.", "The chemical potentials rest on energies at 0 K in r²SCAN, by our DFT code, of the elements, the host and any competing phases, each relaxed within its symmetry and searched for lower magnetic states in small cells. Those phases were picked from lists of known and predicted crystals by earlier calculations and learned potentials' estimates, so one may have been missed. Unmeasured cells that seem to be only the host with a little of the guest weren't counted."], "on HSE06": ["Our DFT code then relaxed the perfect cell and five of the defect's structures in HSE06, on the same lattice. The perfect cell's atoms hardly moved. The valence-band top and the gap of 2.15 eV are HSE06's by our DFT code for the crystal's own cell, whose atoms were relaxed likewise, but on a k-mesh and with its symmetry kept. That hardly changed the gap.", "At each structure's end our DFT code searched for a lower electronic state, with the net spin free. The atoms were held in that search, so it can miss a state that is lower only once they have moved. For the states that count it found none more than 0.03 eV lower.", "With r²SCAN, VASP also relaxed the states that are stable or nearly so in a larger supercell, of 96 atoms whose images lie 14.2 Å apart, and corrected them likewise. That changed their energies by +0.06 eV at +1, −0.01 eV at 0, −0.06 eV at −1, −0.13 eV at −2 and −0.14 eV at −3. HSE06 wasn't run in that cell, and its energies at those charges are given the same changes. Any other charge takes the change of the nearest one that was repeated.", "As the Fermi level rises through the gap, the defect's charge goes from +1 to 0, then −1, then −2. (+1/0) lies 1.38 eV above the valence-band top and 0.77 eV below the conduction-band bottom. (0/−1) lies 1.68 eV above the valence-band top and 0.47 eV below the conduction-band bottom. (−1/−2) lies 2.00 eV above the valence-band top and 0.16 eV below the conduction-band bottom.", "At a charge of +1, it has 4 As at 2.11 Å, where Al had 4 As at 2.47 Å. At a charge of 0, with one unpaired electron and 55% of the atoms' spin on one C and four As, it has 4 As at 2.16 Å, where Al had 4 As at 2.47 Å. At a charge of −1, it has 4 As at 2.21 to 2.24 Å, where Al had 4 As at 2.47 Å. At a charge of −2, with one unpaired electron and 51% of the atoms' spin on one C, it has 2 As at 1.97 Å and 1 Al at 2.06 Å, where Al had 4 As at 2.47 Å (of which 2 As are now 3.06 to 3.84 Å away), and lies 1.6 Å off the site.", "The defect's own relaxation in HSE06 gained 0.01 eV at +1, 0.00 eV at 0, 0.00 eV at −1, 0.02 eV at −2 and 0.02 eV at −3.", "At a charge of 0 the defect can capture a hole from the valence-band top, which frees 1.38 eV. The atoms then move, by 1.7 amu^½ Å in mass-weighted distance, and give 0.19 eV to phonons, so the emission peaks at 1.18 eV. Of that relaxation, 0.04 eV is the correction for the cell's size, mostly for the ions' polarisation beyond it. The motion and its forces are only those within the cell. By the forces that set off that motion, the phonons' mean energy is 31 meV, and so the Huang–Rhys factor is 6.2. That makes the band 0.18 eV wide at half its height in the cold, and 0.25 eV at 300 K. The two states' parabolas cross 1.8 eV up, which is the classical barrier to capture without light. Any error in HSE06's gap passes into these energies. Stiff modes rule the phonons' mean energy, so the Huang–Rhys factor is a lower bound. This hybrid's light, as it's calculated here, wasn't checked against measurement."], "on DD-RSH-CAM": ["Our DFT code then relaxed the perfect cell and five of the defect's structures in DD-RSH-CAM, on the same lattice. The perfect cell's atoms hardly moved. The valence-band top and the gap of 2.26 eV are DD-RSH-CAM's by our DFT code for the crystal's own cell, whose atoms were relaxed likewise, but on a k-mesh and with its symmetry kept. That hardly changed the gap. DD-RSH-CAM's share of exact exchange falls from 100% at short range to 11% at long range, which is the inverse of the crystal's electronic permittivity, and is half way between at 0.4 Å.", "At each structure's end our DFT code searched for a lower electronic state, with the net spin free. The atoms were held in that search, so it can miss a state that is lower only once they have moved. For the states that count it found none more than 0.03 eV lower.", "With r²SCAN, VASP also relaxed the states that are stable or nearly so in a larger supercell, of 96 atoms whose images lie 14.2 Å apart, and corrected them likewise. That changed their energies by +0.06 eV at +1, −0.01 eV at 0, −0.06 eV at −1, −0.13 eV at −2 and −0.14 eV at −3. DD-RSH-CAM wasn't run in that cell, and its energies at those charges are given the same changes. Any other charge takes the change of the nearest one that was repeated.", "As the Fermi level rises through the gap, the defect's charge goes from +1 to 0, then −1, then −2. (+1/0) lies 1.36 eV above the valence-band top and 0.90 eV below the conduction-band bottom. (0/−1) lies 1.68 eV above the valence-band top and 0.58 eV below the conduction-band bottom. (−1/−2) lies 2.17 eV above the valence-band top and 0.09 eV below the conduction-band bottom.", "That puts (+1/0) 0.91 eV, (0/−1) 0.57 eV and (−1/−2) 0.12 eV below HSE06's conduction-band bottom.", "At a charge of +1, it has 4 As at 2.10 Å, where Al had 4 As at 2.47 Å. At a charge of 0, with one unpaired electron and 55% of the atoms' spin on one C and four As, it has 4 As at 2.16 Å, where Al had 4 As at 2.47 Å. At a charge of −1, it has 4 As at 2.21 to 2.24 Å, where Al had 4 As at 2.47 Å. At a charge of −2, with one unpaired electron and 52% of the atoms' spin on one C, it has 2 As at 1.97 Å and 1 Al at 2.06 Å, where Al had 4 As at 2.47 Å (of which 2 As are now 3.05 to 3.83 Å away), and lies 1.6 Å off the site.", "The defect's own relaxation in DD-RSH-CAM gained 0.01 eV at +1, 0.00 eV at 0, 0.00 eV at −1, 0.02 eV at −2 and 0.02 eV at −3.", "At a charge of 0 the defect can capture a hole from the valence-band top, which frees 1.36 eV. The atoms then move, by 1.7 amu^½ Å in mass-weighted distance, and give 0.20 eV to phonons, so the emission peaks at 1.16 eV. Of that relaxation, 0.04 eV is the correction for the cell's size, mostly for the ions' polarisation beyond it. The motion and its forces are only those within the cell. By the forces that set off that motion, the phonons' mean energy is 31 meV, and so the Huang–Rhys factor is 6.4. That makes the band 0.19 eV wide at half its height in the cold, and 0.25 eV at 300 K. The two states' parabolas cross 1.7 eV up, which is the classical barrier to capture without light. Any error in DD-RSH-CAM's gap passes into these energies. Stiff modes rule the phonons' mean energy, so the Huang–Rhys factor is a lower bound. This hybrid's light, as it's calculated here, wasn't checked against measurement."]}, "run_times": ["HSE06 single point, with a search for lower states, in our DFT code, 2 runs (48 atoms): 107 to 412 s each on 8 vCPUs (AMD EPYC, Intel Xeon).", "HSE06 relaxation, with a search for lower states, in our DFT code, 6 runs (48 atoms): 148 to 997 s each on 8 vCPUs (AMD EPYC, Intel Xeon).", "HSE06 band edges of the host in our DFT code, 2 runs (8 atoms): 9 to 19 s each on 16 vCPUs (AMD EPYC, Intel Xeon).", "HSE06 relaxation of the host's own cell in our DFT code (8 atoms): 13 s on 8 vCPUs (AMD EPYC).", "DD-RSH-CAM single point, with a search for lower states, in our DFT code, 2 runs (48 atoms): 104 to 655 s each on 8 vCPUs (AMD EPYC, Intel Xeon).", "DD-RSH-CAM relaxation, with a search for lower states, in our DFT code, 6 runs (48 atoms): 129 to 1,586 s each on 8 vCPUs (AMD EPYC, Intel Xeon).", "DD-RSH-CAM band edges of the host in our DFT code, 2 runs (8 atoms): 11 to 12 s each on 16 vCPUs (AMD EPYC).", "DD-RSH-CAM relaxation of the host's own cell in our DFT code (8 atoms): 19 s on 8 vCPUs (AMD EPYC).", "HSE06 single point of a reference in our DFT code, 2 runs (1 to 4 atoms): 7 to 16 s each on 8 vCPUs (AMD EPYC).", "r²SCAN single point, with a search for lower states, in our DFT code, 5 runs (48 atoms): 36 to 131 s each on 8 vCPUs (AMD EPYC, Intel Xeon).", "r²SCAN single point of a reference in our DFT code, 2 runs (1 to 4 atoms): 2 to 4 s each on 8 vCPUs (AMD EPYC).", "G₀W₀ of the host in our DFT code (8 atoms): 47 s on 16 vCPUs (Intel Xeon).", "G₀W₀ of a doped supercell in our DFT code, 2 runs (48 atoms): 70 to 189 s each on 16 vCPUs (AMD EPYC)."]}